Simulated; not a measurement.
{"step": "SiH3N(CH3)2* → N(CH3)2* + SiH3*", "covered_by": "iPr-dad*, 1 in the cell, or 0.7 a nm²", "abbreviations": {"iPr-dad": "1,4-diisopropyl-1,4-diazabutadiene, C8H16N2"}, "face": "CoSi₂(111)", "about": "Part of a network of reactions for the thermal atomic layer deposition of CoSi2 on itself. The slab was cut from the crystal at rev-vdW-DF2's lattice (a = 5.349 Å), and is 10.7 Å thick, with its lowest 50% of atoms held and Si outermost. In rev-vdW-DF2 it had the lowest surface energy of 18 endings of 9 low-index faces that aren't polar, each in its smallest cell, at chemical potentials midway between those of the film's equilibria with its two neighbouring solids. In rev-vdW-DF2's tests of this slab with Cl, CO and an adatom, a finer k-mesh than the energies' moved an energy of adsorption by up to 0.02 eV (1.6%), a wider cell (where the site was the same) by 0.01 eV (1.2%), and more held layers by 0.09 eV (7.5%), where the percentages are of those energies' mean size.", "method": "Plane-wave PAW DFT in our DFT code. rev-vdW-DF2 made the structures and vibrations, from starts that learned potentials proposed, and r²SCAN+rVV10, optB88-vdW and RPBE are single points on those structures. optB88-vdW is close kin to rev-vdW-DF2, so their agreement shows little. RPBE has no dispersion, so it binds large fragments too weakly, to the slab and to each other. A star marks what is adsorbed. Energies are electronic, with no zero-point energy unless they say so. PET-MAD ran with D3 dispersion. The slab is Co48Si96, with its lowest 72 atoms held, in a cell of 1.49 nm² by 27.5 Å, with a dipole correction. Its k-mesh is 2×2 shifted for structures and 3×3 shifted for energies, which are extrapolated from a Gaussian smearing of 0.2 eV. Each energy had a search for lower electronic states. rev-vdW-DF2's also tested for a magnet, and the other methods have spin only where it found one. In a bond or a structure the slab's atoms are marked (s) and the layer's (l), and z is from the slab's highest atom under the layer alone. Atoms count as bonded within 1.22 times the sum of their covalent radii plus 0.1 Å, and hollows of different stacking aren't told apart. Wavenumbers are with the slab held still, so by the reduced mass the stretch of a bond to one of its atoms is too low, by up to about half where that atom is much the lighter. The layer is held still too, so the stretch of a heavy atom's bond to one of its light atoms can be several times too low. The layer's copies are spectators, and whatever the equation names is added to them. Every structure has that same count, which stay whole on the slab but are arranged anew, and its energy is taken against the layer alone, as its own search arranged it, which needn't be the lowest way. What is added can squeeze the spectators into the rest of a small cell, which can cost more than on a wide face at this coverage. Only a metal atom that is added, bare or in a complex, may bond to spectators, and not if one of its ligands is their like. Any other bond to one counts as another species, and so as another step. Whether such a layer would form, or last at a process's temperature, isn't tested here. Each reactant and product is at its lowest found, in a cell of its own with the whole layer. But SiH3N(CH3)2* was sought by landing the free molecule, so a lower form may lie behind a barrier. A path may pass through such a form, and the values still count from the given one.", "the_layer_alone_in_rev-vdW-DF2": {"copies_by_their_bonds": {"N to 1 Co and 1 Si (×2)": 1}}, "search": "The learned potential PET-MAD began 36 scans and 80 guesses with the bonds half made, and refined the lowest.", "known_errors": ["Against 15 barriers of small molecules on Ru, Rh, Ir and NiAl, derived from measurements (three are those of functionals that match molecular beams, one of them RPBE), the mean absolute error was 0.41 eV (46% of the mean size) in rev-vdW-DF2, 0.50 (55%) in r²SCAN+rVV10, 0.35 (39%) in optB88-vdW and 0.16 (18%) in RPBE. On average rev-vdW-DF2 put the 7 from the gas 0.56 eV (77%) too low, the 5 splittings on the surface 0.29 eV (31%) too low and the 3 recombinations 0.28 eV (22%) too high. In rev-vdW-DF2, 29 differences between them of over 0.2 eV (0.87 on average) were 58% off, and 86% had the right sign. So rev-vdW-DF2 missed our pass mark (0.2 eV and 25%, with differences under 50% off and 85% right in sign). RPBE met it. Trends between faces are barely tested. No measured case had a halogen, a precursor or a large ligand, or was on Mo or a silicide.", "That check is of clean faces. Among spectators only two values were checked, water's binding among O on Ru and CO's barrier to burning among O on Rh (with 0.44 of a layer, against the measured 0.5), and the mean absolute error was 0.18 eV (20% of the mean size) in rev-vdW-DF2, 0.33 (37%) in r²SCAN+rVV10, 0.18 (21%) in optB88-vdW and 0.27 (30%) in RPBE. These are too few for a pass.", "A lower arrangement may exist. A fragment that is no step's reactant has seldom had such a start.", "Of 161 random states and tops on covered faces, a search twice as long from another seed found one lower by over 0.1 eV for 29 (18%), by 1.12 eV at most, and only a higher one for 25. It found one for 1 of the 2 that had none.", "In 14 random cases with no spin in the narrower cells, VASP's r²SCAN+rVV10 gave the saddles' heights over their two ends within 0.008 eV of this program's on average (1.0% of their mean size), and 0.04 eV at worst."], "outcome": "Its barrier is unknown, which doesn't show that the step is slow. The search with the potential found no path from these reactants to these products. That may mean that the layer leaves it no room or reacts with it, or only that the search failed.", "doubts": ["Some of these results are doubtful; see the notes after them."], "notes_on_the_results": {"doubts": ["On PET-MAD 7 of 56 starts of SiH3N(CH3)2* broke up, so it may split where it reaches the slab, as most of those starts put it in a ready hole in the layer. Its state is only the lowest that stayed whole."]}, "run_times": ["a search for a fragment's layers with the learned potential PET-MAD (274 atoms): 5,647 s on 16 vCPUs (AMD EPYC).", "anneals by molecular dynamics, and relaxations with a learned potential, and not DFT (170 atoms): 119 s on one shared H100.", "relaxations with a learned potential, and not DFT (170 atoms): 2 s on one shared H100.", "rev-vdW-DF2 relaxation of a slab in our DFT code, 5 runs (170 atoms): 358 to 687 s each on 16 vCPUs (AMD EPYC).", "rev-vdW-DF2 single point on a slab in our DFT code, with a search for lower electronic states (170 atoms): 1,217 s on 16 vCPUs (AMD EPYC).", "a search for a fragment's poses with the learned potential PET-MAD (157 atoms): 1,300 s on 16 vCPUs (Intel Xeon).", "a search for a step's saddles with the learned potential PET-MAD, 2 runs (157 to 183 atoms): 6,371 to 10,103 s each on 16 vCPUs (AMD EPYC, Intel Xeon).", "a search for a fragment's poses among spectators with the learned potential PET-MAD (183 atoms): 954 s on 16 vCPUs (Intel Xeon)."]}